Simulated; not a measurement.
{"formula": "SrRuO4", "space_group": "I4_1/a", "property": "refractive index and optical absorption", "method": {"name": "r²SCAN by independent particles, moved to HSE06's gap, without excitons, local fields, phonons or spin–orbit coupling", "program": "our DFT code", "known_error": "We have no test on magnets, and in our tests on 54 other crystals with direct gaps over 1.2 eV, it missed the refractive index measured below the gap by 3% on average."}, "notes": ["The onsets share the error of HSE06's gap. In our one test on a magnet of a 4d or 5d metal HSE06's gap was about 2 eV wider than the measured one, and in 44 magnetic insulators of 3d metals it missed by 0.7 eV on average.", "The remaining notes are on the crystal's structure and ground state.", "r²SCAN can choose the wrong magnetic order, or give one to a crystal that really has none."], "caution": "Some of these results are doubtful; see the notes after them.", "structure": {"origin_choice": 2, "cell": {"a": 5.379, "c": 12.096}, "sites": [["Sr", "4a", 0, 0.25, 0.125], ["Ru", "4b", 0, 0.25, 0.625], ["O", "16f", 0.1368, 0.0102, 0.7052]], "relaxed_in": "r²SCAN", "starting_structure": "a calculated one from the Open Quantum Materials Database"}, "values": {"refractive_index_at_long_wavelengths": 2.17, "electronic_permittivity": 4.69, "refractive_index_at_589_nm": 2.33, "refractive_index_at_589_nm_by_polarisation": {"across c": 2.36, "along c": 2.27}, "birefringence_at_long_wavelengths": 0.066, "birefringence_at_589_nm": 0.102, "abbe_number": null, "onset_of_direct_absorption_at_1_per_μm_eV": 2.46, "onset_above_band_gap_eV": 0.28, "onset_of_direct_absorption_at_10_per_μm_eV": 2.69, "direct_absorption_at_589_nm_per_μm": 0, "efficiency_of_an_ideal_solar_cell_0.5_μm_thick_by_direct_absorption_percent": 12.1}, "ground_state": {"method": "r²SCAN", "program": "our DFT code", "energy_above_hull_meV_per_atom": 0, "magnetic_order": "antiferromagnetic"}, "notes_on_the_results": {"notes": ["Every transition is moved up by 1.29 eV, which makes the least direct gap 2.22 eV, as in HSE06. The band gap in HSE06 is 2.18 eV, and without phonons nothing is absorbed between the two.", "The transition across r²SCAN's least direct gap is forbidden or nearly so: its Kane energy 2|p|²/m is under 0.01 eV. The first transition at that point whose mean Kane energy is 1 eV or more lies 2.51 eV higher.", "The polarisations' onsets lie close together: their spread, from where one reaches 1 per μm to where all do, is 0.04 eV.", "Up to 9 eV, the mean ε₂, smoothed, has 5 peaks, of which the lowest in energy and the most prominent are 2.4 at 2.7 eV, 6.3 at 4.7 eV, 4.4 at 6.0 eV and 5.4 at 8.2 eV.", "The mean index rises by 0.2623 from 656 to 486 nm, for an Abbe number of 5.1, which doesn't count, since the crystal absorbs at or near those wavelengths.", "Sunlight (AM1.5G) offers 11.0 mA/cm² above the band gap of 2.18 eV, of which a film 500 nm thick on a mirror, with no reflection at its front, absorbs 7.0. With only the radiative loss of a perfect absorber with that gap, a film's efficiency would be 12.1%. That is as uncertain as the absorption near the edge.", "The shift exceeds the gap that it corrects, so the strength of the absorption near the edge is uncertain. Where that absorption is strong, the index is uncertain too, even at long wavelengths. In a magnet one shift for all transitions is crude, and those within an ion's own shell, which colour many such crystals, are missing.", "The order of its spins splits polarisations that the given structure makes alike, so the spread of the onsets is unsure, and the birefringence may owe something to that order.", "The remaining notes are on the crystal's structure and ground state.", "An estimate puts this formula's other structure higher. It rests on a stored DFT result in VASP's r²SCAN, shifted by a fit to the scale of our DFT code's r²SCAN. Only the shift depends on a structure that a learned potential relaxed.", "Without a U, the gap in r²SCAN of a compound with moments on an open d shell can be several times too narrow.", "The ground state leaves out spin–orbit coupling, which is strong on Ru, and can change or remove the moments, and with them the order and any gap."]}, "run_times": {"this_property": ["Our DFT code, HSE06 single point with band energies (24 atoms, 3×3×3 k-mesh, bands at 1 k-point, spin-polarised): 4.3 min on 16 vCPUs (Intel Xeon).", "Our DFT code, r²SCAN single point with independent-particle optics, 2 runs (24 atoms, 128 k-points, spin-polarised): 65 s (1 k-point for the optics, 72 empty bands) and 26 min (114 empty bands) on 16 vCPUs (AMD EPYC).", "Together these used 8.3 vCPU-hours."]}}